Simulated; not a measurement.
{"formula": "CsP5", "space_group": "Pmc2_1", "property": "band gap", "method": {"name": "HSE06, without phonons or spin–orbit coupling, but for the values that name the coupling", "program": "dft", "known_error": "In our tests on 150 semiconductors to which it gave 1 to 4 eV, HSE06 missed the measured gap by 0.3 eV on average, and was up to about 1 eV too narrow in ionic ones."}, "notes": ["Coordinates of k are in the reciprocal axes of the conventional cell."], "caution": "The crystal's structure or ground state is in some doubt; see the notes after the results.", "structure": {"cell": {"a": 6.565, "b": 7.801, "c": 12.516}, "sites": [["Cs", "2a", 0, -0.0001, 0], ["Cs", "2b", 0.5, 0.1655, 0.337], ["P", "2a", 0, 0.3603, 0.2809], ["P", "2a", 0, 0.3742, 0.8278], ["P", "2a", 0, 0.4048, 0.112], ["P", "2b", 0.5, 0.2279, 0.9735], ["P", "2b", 0.5, 0.3808, 0.8267], ["P", "2b", 0.5, 0.4065, 0.1037], ["P", "4c", 0.2456, 0.4069, 0.5788], ["P", "4c", 0.2488, 0.255, 0.7336]], "relaxed_in": "r²SCAN+rVV10", "starting_structure": "a calculated one from the Open Quantum Materials Database"}, "values": {"band_gap_eV": 2.12, "gap_type": "direct", "valence_top_at": "zone-boundary point k = (0.5, 0, 0)", "conduction_bottom_at": "zone-boundary point k = (0.5, 0, 0)", "least_direct_gap_eV": 2.12, "band_gap_with_spin_orbit_eV": 2.11}, "ground_state": {"method": "r²SCAN+rVV10", "program": "dft", "energy_above_hull_meV_per_atom": 0, "band_gap_eV": 1.62, "magnetic_order": "none"}, "notes_on_the_results": {"notes": ["The valence bands are as high at a point near k = (0.37, 0, 0), to within 0.01 eV.", "The gap with spin–orbit coupling is HSE06's, less the 0.01 eV that the coupling takes from the gap in r²SCAN on this structure.", "The remaining notes are on the crystal's structure and ground state.", "Learned potentials relaxed some other structures of this formula and put them higher, and DFT didn't calculate them, so one may still be lower."]}, "run_times": {"this_property": ["HSE06 single point with band energies (24 atoms, 18 k-points, bands at 7 k-points): 34 s on 32 vCPUs (Intel Xeon).", "r²SCAN single point, 2 runs (24 atoms): 17 s (18 k-points) and 59 s (72 k-points) on 4 vCPUs (Intel Xeon).", "r²SCAN single point with band energies, 3 runs (24 atoms, 18 k-points): from 16 s (bands at 17 k-points) to 54 s (bands at 38 k-points) on 4 vCPUs, summing to 1.7 min.", "r²SCAN+SOC single point with band energies (24 atoms, 18 k-points, with a search for the band edges over many further k-points): 2.8 min on 16 vCPUs (Intel Xeon).", "Together these used 75 vCPU-minutes.", "Of these, the runs added for a study of the band edges with spin–orbit coupling (methods run: r²SCAN, r²SCAN+SOC) used 57 vCPU-minutes.", "A calculation may also rest on runs that weren't added for it."]}}